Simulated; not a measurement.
{"formula": "Ba4B2ON4", "space_group": "Cmce", "property": "point defect", "of": {"defect": "N vacancy"}, "method": {"name": "HSE06 supercell at one k-point, with the atoms held where r²SCAN left them after a search in PBEsol, and corrected for its size", "program": "VASP 6.6.1, with our DFT code for the band gap and the permittivities, and pydefect 0.10.1 for the correction", "known_error": "Seven anion vacancies' levels were 0.5 eV from measured ones on average."}, "notes": ["Charges from +3 to −3 were calculated, in a supercell of 66 atoms whose images lie 10.3 Å apart. There, at one mean-value k-point, away from Γ, VASP relaxed twelve defect structures with PBEsol, and then, with r²SCAN, the best at each charge that the defect held. A relaxation stops, often at its first step in the second functional, once it is predicted to gain under 4 meV more in the first or 8 meV in the second, and that gain is counted. One that runs out of steps may have up to 50 meV left. The size correction (after Kumagai and Oba) uses a static permittivity of 16.3 to 18.0 by axis.", "Each charge's spin was chosen at a k-point that splits degenerate levels, and in PBEsol unless another came close there, so a higher one may be the true one.", "The remaining notes are on the crystal's structure and ground state.", "The gap in r²SCAN is typically 20 to 30% too narrow, by our tests."], "caution": "Some of these results are doubtful; see the notes after them.", "values": {"host_band_gap_eV": 4.0, "stable_charges": [1, 0, -1, -2], "further_charges_may_be_stable": true, "transition_levels": [{"charges": "+1/0", "above_valence_band_eV": 3.19, "below_conduction_band_eV": 0.82}, {"charges": "0/-1", "above_valence_band_eV": 3.49, "below_conduction_band_eV": 0.52}, {"charges": "-1/-2", "above_valence_band_eV": 3.74, "below_conduction_band_eV": 0.27}]}, "structure": {"cell": {"a": 15.813, "b": 7.295, "c": 7.323}, "sites": [["Ba", "8d", 0.1741, 0, 0], ["Ba", "8f", 0, 0.1936, 0.3065], ["B", "8d", 0.3623, 0, 0], ["O", "4a", 0, 0, 0], ["N", "16g", 0.1342, 0.13, 0.6289]], "relaxed_in": "r²SCAN", "starting_structure": "a measured one from the Crystallography Open Database"}, "ground_state": {"method": "r²SCAN", "program": "our DFT code", "energy_above_hull_meV_per_atom": 0, "magnetic_order": "none"}, "notes_on_the_results": {"notes": ["VASP then ran HSE06 on five of the defect's structures and on the perfect cell, with the atoms held. Those are the states that were stable in r²SCAN or might become so, and the hybrid hasn't tested any other charge. The valence-band top is the perfect cell's highest level, moved by r²SCAN's step from its k-point to the true top, and the gap of 4.0 eV is HSE06's by our DFT code.", "As the Fermi level rises through the gap, the defect's charge goes from +1 to 0, then −1, then −2. (+1/0) lies 3.19 eV above the valence-band top and 0.82 eV below the conduction-band bottom. (0/−1) lies 3.49 eV above the valence-band top and 0.52 eV below the conduction-band bottom. (−1/−2) lies 3.74 eV above the valence-band top and 0.27 eV below the conduction-band bottom.", "Counting from the valence-band top, the study from r²SCAN's energies, in the same gap, has (+1/0) at 3.17 eV; (0/−1) at 3.44 eV; (−1/−2) at 3.71 eV.", "At a charge of +1, its nearest B (at first 1.34 Å away) moves about 0.3 Å inwards. At a charge of 0, with one unpaired electron and 80% of the atoms' spin on one N, six Ba and one B, its nearest B (at first 1.34 Å away) moves about 0.15 Å outwards. At a charge of −1, with two unpaired electrons and 75% of the atoms' spin on six Ba, one N and one B, its nearest B (at first 1.34 Å away) moves about 0.05 Å inwards. At a charge of −2, with one unpaired electron and 64% of the atoms' spin on six Ba, its nearest B (at first 1.34 Å away) moves about 0.1 Å outwards.", "That near the conduction-band bottom, and at so high a charge, (−1/−2) may not lie in the gap at all, given the error of the correction for the cell's size.", "The study in r²SCAN has these doubts, which the hybrid hasn't tested. With the Fermi level at the valence-band top, O on N's site and a distant vacancy of O together cost 4.0 eV less, so there this vacancy may turn into such a pair.", "In the study in r²SCAN, the last electron at a charge of −2 is bound hardly more deeply, if at all, than one that traps itself in the perfect crystal, which gains at least 0.18 eV with its self-interaction avoided. So it may belong or pass to the host, and that charge may not be stable. HSE06 often makes so wide a gap too narrow, by a few tenths of an eV or, in the widest, by over 2 eV, so levels may lie further from one edge or both than is given, and one just inside the true gap may be missed."]}, "run_times": {"this_property": ["Our DFT code, r²SCAN single point (22 atoms, 36 k-points): 8 s on 4 vCPUs (AMD EPYC).", "Our DFT code, HSE06 single point with band energies, 2 runs (22 atoms, 3×3×3 k-mesh): 55 s (bands at 1 k-point) and 2.9 min (bands at 2 k-points) on 16 vCPUs.", "Our DFT code, r²SCAN single point with band energies (22 atoms, 48 k-points, bands at 4 k-points): 15 s on 4 vCPUs (AMD EPYC).", "Our DFT code, r²SCAN DFPT Γ-point phonons, permittivity and Born charges with their ground state (22 atoms, 36 k-points, further k-points of its own for the field's response): 55 s on 16 vCPUs (AMD EPYC).", "pydefect, finite-size charge corrections, 17 runs: 1 to 3 s each on 4 vCPUs, summing to 32 s.", "Its runs, timed or not, include those on the perfect crystal, and the semilocal search for the defect's structures."]}}